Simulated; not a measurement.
{"series": "the step X–H + NH₃ → X–NH₂ + H₂ (X is the site's own atom), at the dangling bonds in a stack of HfO₂/SiO₂ on Si(001)", "what_changes": "the site", "about": "These values are gathered from the members' own records, and the series may have further members that aren't given here. A pair of members is compared in the methods that have both. The methods disagree on it if two put it in opposite orders, each by more than any stated margin, and it's otherwise too close to tell if one is within that margin. Signs are counted likewise. A percentage is null where the mean size is within the margin. Agreement between methods doesn't show that they're right.", "quantities": [{"quantity": "the barrier from the start, in eV", "methods_and_checks": ["Plane-wave PAW DFT, with waves that fade out about a cutoff of 510 eV and end at 561, the one k-point (¼, ¼, ¼) and 0.01 eV of Gaussian smearing. A learned potential proposed each route, and r²SCAN and HSE06 each relaxed its ends and its elastic band, unless a member's note says otherwise. The other hybrids are single points on HSE06's path, and the other functionals on r²SCAN's. Each member has its own lowest route, so the partner atoms can differ, as well as what the series changes. A route has a start and an end. Each is this route's own local minimum, with the reactants or the products side by side, and their lowest form can lie well under it. Against 10 measured activation energies of H₂'s reaction with dangling bonds and of the H's loss, with zero-point terms, HSE06 was 0.35 eV off on average (16% of their size). That missed our marks, but beat predicting no change between like cases. The others' mean misses were: HISS 0.36 eV (17%), r²SCAN 0.39 eV (18%). At the Si and Ge of a channel, its barriers counted from H₂ in the gas were on average 0.33 eV too low (21%), and its energies to free an H atom 0.48 eV too high (18%). Some of the measured barriers count from H₂ dissolved in the oxide, which could move that first error by 0.1 eV (6%) either way. Those are all in Si, SiGe, SiC or SiO₂, and no other material's, passivant's or step's energy was checked."], "members": [{"member": "a dangling bond on Si, backed by two Si and one O, at H102, 0.6 Å into the Si from interface 1, the upper (001) face of Si under SiO₂", "note": "In r²SCAN the program warned that an end may lie above its minimum, which would make the barrier from it too low.", "HSE06": 1.43, "HISS": 1.72, "r²SCAN": 1.4, "r²SCAN+rVV10": 1.39, "RPBE": 1.12}, {"member": "a dangling bond on Si, backed by two Si and one O, at H114, 0.5 Å into the Si from interface 4, the lower (001) face of Si under SiO₂", "note": "In HSE06 the molecule starts bonded to Hf266, 1.30 eV under the separated parts, so the barrier from the start includes freeing it from there. In r²SCAN another route's end, with the products placed otherwise, lies 0.57 eV under this one's, so the barrier from there is that much higher.", "HSE06": 2.67, "HISS": 2.88, "r²SCAN": 2.7, "r²SCAN+rVV10": 2.72, "RPBE": 2.5}], "agreement": {"margin": 0.05, "all methods": {"on_each_member's_sign": {"agree": 2, "disagree": 0}, "on_each_pair's_order": {"agree": 1, "disagree": 0}}, "HISS against HSE06": {"on_each_member's_sign": {"agree": 2, "disagree": 0}, "on_each_pair's_order": {"agree": 1, "disagree": 0}, "mean_difference": 0.25, "mean_absolute_difference_as_percent_of_the_mean_size": 12.2, "mean_absolute_difference_in_changes_between_members_as_percent_of_their_mean_size": 6.5}, "r²SCAN against HSE06": {"on_each_member's_sign": {"agree": 2, "disagree": 0}, "on_each_pair's_order": {"agree": 1, "disagree": 0}, "mean_difference": 0.0, "mean_absolute_difference_as_percent_of_the_mean_size": 1.5, "mean_absolute_difference_in_changes_between_members_as_percent_of_their_mean_size": 4.8}, "r²SCAN+rVV10 against HSE06": {"on_each_member's_sign": {"agree": 2, "disagree": 0}, "on_each_pair's_order": {"agree": 1, "disagree": 0}, "mean_difference": 0.005, "mean_absolute_difference_as_percent_of_the_mean_size": 2.2, "mean_absolute_difference_in_changes_between_members_as_percent_of_their_mean_size": 7.3}, "RPBE against HSE06": {"on_each_member's_sign": {"agree": 2, "disagree": 0}, "on_each_pair's_order": {"agree": 1, "disagree": 0}, "mean_difference": -0.24, "mean_absolute_difference_as_percent_of_the_mean_size": 11.7, "mean_absolute_difference_in_changes_between_members_as_percent_of_their_mean_size": 11.3}}}, {"quantity": "the reverse barrier, in eV", "methods_and_checks": ["Plane-wave PAW DFT, with waves that fade out about a cutoff of 510 eV and end at 561, the one k-point (¼, ¼, ¼) and 0.01 eV of Gaussian smearing. A learned potential proposed each route, and r²SCAN and HSE06 each relaxed its ends and its elastic band, unless a member's note says otherwise. The other hybrids are single points on HSE06's path, and the other functionals on r²SCAN's. Each member has its own lowest route, so the partner atoms can differ, as well as what the series changes. A route has a start and an end. Each is this route's own local minimum, with the reactants or the products side by side, and their lowest form can lie well under it. Against 10 measured activation energies of H₂'s reaction with dangling bonds and of the H's loss, with zero-point terms, HSE06 was 0.35 eV off on average (16% of their size). That missed our marks, but beat predicting no change between like cases. The others' mean misses were: HISS 0.36 eV (17%), r²SCAN 0.39 eV (18%). At the Si and Ge of a channel, its barriers counted from H₂ in the gas were on average 0.33 eV too low (21%), and its energies to free an H atom 0.48 eV too high (18%). Some of the measured barriers count from H₂ dissolved in the oxide, which could move that first error by 0.1 eV (6%) either way. Those are all in Si, SiGe, SiC or SiO₂, and no other material's, passivant's or step's energy was checked."], "members": [{"member": "a dangling bond on Si, backed by two Si and one O, at H102, 0.6 Å into the Si from interface 1, the upper (001) face of Si under SiO₂", "note": "In r²SCAN the program warned that an end may lie above its minimum, which would make the barrier from it too low.", "HSE06": 1.45, "HISS": 1.71, "r²SCAN": 1.46, "r²SCAN+rVV10": 1.46, "RPBE": 1.2}, {"member": "a dangling bond on Si, backed by two Si and one O, at H114, 0.5 Å into the Si from interface 4, the lower (001) face of Si under SiO₂", "note": "In HSE06 the molecule starts bonded to Hf266, 1.30 eV under the separated parts, so the barrier from the start includes freeing it from there. In r²SCAN another route's end, with the products placed otherwise, lies 0.57 eV under this one's, so the barrier from there is that much higher.", "HSE06": 1.02, "HISS": 1.17, "r²SCAN": 1.07, "r²SCAN+rVV10": 1.07, "RPBE": 0.92}], "agreement": {"margin": 0.05, "all methods": {"on_each_member's_sign": {"agree": 2, "disagree": 0}, "on_each_pair's_order": {"agree": 1, "disagree": 0}}, "HISS against HSE06": {"on_each_member's_sign": {"agree": 2, "disagree": 0}, "on_each_pair's_order": {"agree": 1, "disagree": 0}, "mean_difference": 0.205, "mean_absolute_difference_as_percent_of_the_mean_size": 16.6, "mean_absolute_difference_in_changes_between_members_as_percent_of_their_mean_size": 25.6}, "r²SCAN against HSE06": {"on_each_member's_sign": {"agree": 2, "disagree": 0}, "on_each_pair's_order": {"agree": 1, "disagree": 0}, "mean_difference": 0.03, "mean_absolute_difference_as_percent_of_the_mean_size": 2.4, "mean_absolute_difference_in_changes_between_members_as_percent_of_their_mean_size": 9.3}, "r²SCAN+rVV10 against HSE06": {"on_each_member's_sign": {"agree": 2, "disagree": 0}, "on_each_pair's_order": {"agree": 1, "disagree": 0}, "mean_difference": 0.03, "mean_absolute_difference_as_percent_of_the_mean_size": 2.4, "mean_absolute_difference_in_changes_between_members_as_percent_of_their_mean_size": 9.3}, "RPBE against HSE06": {"on_each_member's_sign": {"agree": 2, "disagree": 0}, "on_each_pair's_order": {"agree": 1, "disagree": 0}, "mean_difference": -0.175, "mean_absolute_difference_as_percent_of_the_mean_size": 14.2, "mean_absolute_difference_in_changes_between_members_as_percent_of_their_mean_size": 34.9}}}, {"quantity": "the reaction energy, in eV", "methods_and_checks": ["Plane-wave PAW DFT, with waves that fade out about a cutoff of 510 eV and end at 561, the one k-point (¼, ¼, ¼) and 0.01 eV of Gaussian smearing. A learned potential proposed each route, and r²SCAN and HSE06 each relaxed its ends and its elastic band, unless a member's note says otherwise. The other hybrids are single points on HSE06's path, and the other functionals on r²SCAN's. Each member has its own lowest route, so the partner atoms can differ, as well as what the series changes. A route has a start and an end. Each is this route's own local minimum, with the reactants or the products side by side, and their lowest form can lie well under it. Against 10 measured activation energies of H₂'s reaction with dangling bonds and of the H's loss, with zero-point terms, HSE06 was 0.35 eV off on average (16% of their size). That missed our marks, but beat predicting no change between like cases. The others' mean misses were: HISS 0.36 eV (17%), r²SCAN 0.39 eV (18%). At the Si and Ge of a channel, its barriers counted from H₂ in the gas were on average 0.33 eV too low (21%), and its energies to free an H atom 0.48 eV too high (18%). Some of the measured barriers count from H₂ dissolved in the oxide, which could move that first error by 0.1 eV (6%) either way. Those are all in Si, SiGe, SiC or SiO₂, and no other material's, passivant's or step's energy was checked."], "members": [{"member": "a dangling bond on Si, backed by two Si and one O, at H102, 0.6 Å into the Si from interface 1, the upper (001) face of Si under SiO₂", "note": "In r²SCAN the program warned that an end may lie above its minimum, which would make the barrier from it too low.", "HSE06": -0.02, "HISS": 0.01, "r²SCAN": -0.06, "r²SCAN+rVV10": -0.08, "RPBE": -0.08}, {"member": "a dangling bond on Si, backed by two Si and one O, at H114, 0.5 Å into the Si from interface 4, the lower (001) face of Si under SiO₂", "note": "In HSE06 the molecule starts bonded to Hf266, 1.30 eV under the separated parts, so the barrier from the start includes freeing it from there. In r²SCAN another route's end, with the products placed otherwise, lies 0.57 eV under this one's, so the barrier from there is that much higher.", "HSE06": 1.65, "HISS": 1.71, "r²SCAN": 1.63, "r²SCAN+rVV10": 1.65, "RPBE": 1.58}], "agreement": {"margin": 0.05, "all methods": {"on_each_member's_sign": {"agree": 1, "disagree": 0, "too_close_to_tell": 1}, "on_each_pair's_order": {"agree": 1, "disagree": 0}}, "HISS against HSE06": {"on_each_member's_sign": {"agree": 1, "disagree": 0, "too_close_to_tell": 1}, "on_each_pair's_order": {"agree": 1, "disagree": 0}, "mean_difference": 0.045, "mean_absolute_difference_as_percent_of_the_mean_size": 5.4, "mean_absolute_difference_in_changes_between_members_as_percent_of_their_mean_size": 1.8}, "r²SCAN against HSE06": {"on_each_member's_sign": {"agree": 1, "disagree": 0, "too_close_to_tell": 1}, "on_each_pair's_order": {"agree": 1, "disagree": 0}, "mean_difference": -0.03, "mean_absolute_difference_as_percent_of_the_mean_size": 3.6, "mean_absolute_difference_in_changes_between_members_as_percent_of_their_mean_size": 1.2}, "r²SCAN+rVV10 against HSE06": {"on_each_member's_sign": {"agree": 1, "disagree": 0, "too_close_to_tell": 1}, "on_each_pair's_order": {"agree": 1, "disagree": 0}, "mean_difference": -0.03, "mean_absolute_difference_as_percent_of_the_mean_size": 3.6, "mean_absolute_difference_in_changes_between_members_as_percent_of_their_mean_size": 3.6}, "RPBE against HSE06": {"on_each_member's_sign": {"agree": 1, "disagree": 0, "too_close_to_tell": 1}, "on_each_pair's_order": {"agree": 1, "disagree": 0}, "mean_difference": -0.065, "mean_absolute_difference_as_percent_of_the_mean_size": 7.8, "mean_absolute_difference_in_changes_between_members_as_percent_of_their_mean_size": 0.6}}}, {"quantity": "the top's height over the separated reactants, with the site neutral, any molecule in the gas and any carrier at the band edge of Si, in eV", "methods_and_checks": ["Plane-wave PAW DFT, with waves that fade out about a cutoff of 510 eV and end at 561, the one k-point (¼, ¼, ¼) and 0.01 eV of Gaussian smearing. A learned potential proposed each route, and r²SCAN and HSE06 each relaxed its ends and its elastic band, unless a member's note says otherwise. The other hybrids are single points on HSE06's path, and the other functionals on r²SCAN's. Each member has its own lowest route, so the partner atoms can differ, as well as what the series changes. A route has a start and an end. Each is this route's own local minimum, with the reactants or the products side by side, and their lowest form can lie well under it. Against 10 measured activation energies of H₂'s reaction with dangling bonds and of the H's loss, with zero-point terms, HSE06 was 0.35 eV off on average (16% of their size). That missed our marks, but beat predicting no change between like cases. The others' mean misses were: HISS 0.36 eV (17%), r²SCAN 0.39 eV (18%). At the Si and Ge of a channel, its barriers counted from H₂ in the gas were on average 0.33 eV too low (21%), and its energies to free an H atom 0.48 eV too high (18%). Some of the measured barriers count from H₂ dissolved in the oxide, which could move that first error by 0.1 eV (6%) either way. Those are all in Si, SiGe, SiC or SiO₂, and no other material's, passivant's or step's energy was checked."], "members": [{"member": "a dangling bond on Si, backed by two Si and one O, at H102, 0.6 Å into the Si from interface 1, the upper (001) face of Si under SiO₂", "note": "In r²SCAN the program warned that an end may lie above its minimum, which would make the barrier from it too low.", "HSE06": 2.05, "HISS": 2.24, "r²SCAN": 1.8, "r²SCAN+rVV10": 1.53, "RPBE": 2.37}, {"member": "a dangling bond on Si, backed by two Si and one O, at H114, 0.5 Å into the Si from interface 4, the lower (001) face of Si under SiO₂", "note": "In HSE06 the molecule starts bonded to Hf266, 1.30 eV under the separated parts, so the barrier from the start includes freeing it from there. In r²SCAN another route's end, with the products placed otherwise, lies 0.57 eV under this one's, so the barrier from there is that much higher.", "HSE06": 1.36, "HISS": 1.44, "r²SCAN": 1.18, "r²SCAN+rVV10": 0.93, "RPBE": 1.74}], "agreement": {"margin": 0.05, "all methods": {"on_each_member's_sign": {"agree": 2, "disagree": 0}, "on_each_pair's_order": {"agree": 1, "disagree": 0}}, "HISS against HSE06": {"on_each_member's_sign": {"agree": 2, "disagree": 0}, "on_each_pair's_order": {"agree": 1, "disagree": 0}, "mean_difference": 0.135, "mean_absolute_difference_as_percent_of_the_mean_size": 7.9, "mean_absolute_difference_in_changes_between_members_as_percent_of_their_mean_size": 15.9}, "r²SCAN against HSE06": {"on_each_member's_sign": {"agree": 2, "disagree": 0}, "on_each_pair's_order": {"agree": 1, "disagree": 0}, "mean_difference": -0.215, "mean_absolute_difference_as_percent_of_the_mean_size": 12.6, "mean_absolute_difference_in_changes_between_members_as_percent_of_their_mean_size": 10.1}, "r²SCAN+rVV10 against HSE06": {"on_each_member's_sign": {"agree": 2, "disagree": 0}, "on_each_pair's_order": {"agree": 1, "disagree": 0}, "mean_difference": -0.475, "mean_absolute_difference_as_percent_of_the_mean_size": 27.9, "mean_absolute_difference_in_changes_between_members_as_percent_of_their_mean_size": 13.0}, "RPBE against HSE06": {"on_each_member's_sign": {"agree": 2, "disagree": 0}, "on_each_pair's_order": {"agree": 1, "disagree": 0}, "mean_difference": 0.35, "mean_absolute_difference_as_percent_of_the_mean_size": 20.5, "mean_absolute_difference_in_changes_between_members_as_percent_of_their_mean_size": 8.7}}}]}